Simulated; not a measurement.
{"material": "amorphous Si₈₁Sr₁₉ oxynitride with 56% N", "family": "silicate glasses and oxynitrides", "design": {"base": "Si", "second": "Sr", "second_percent": 19, "third": null, "third_percent": 0, "fourth": null, "fourth_percent": 0, "nitrogen": 56}, "nominal_atomic_percent": {"N": 32.8, "O": 25.77, "Si": 33.55, "Sr": 7.87}, "method": "One cell of this glass, which learned potentials quenched from the melt and DFT then relaxed. One cell's values scatter about the glass's. Springs kept the hot anions from pairing. So fast a quench leaves more disorder than a real glass has, and the composition may really crystallise or unmix. VASP then calculated the cells in r²SCAN+rVV10 at one k-point, without spin. A cell counts as relaxed if no force is over 0.15 eV/Å. A learned potential proposes how the ions follow a strain or a field, and directions in which it slides are pinned. That can leave one cell's modulus a fifth too high. The moduli are Voigt's averages, an upper bound. Neighbours are counted within 1.32 times the cation's usual distance to its three nearest anions, and their means are over the cations. The mean bond length averages each kind of bond's median. The formation energy is from the elements' crystals and molecules, whose runs had their own cutoff and k-meshes, with no correction. The electrons' responses are plain r²SCAN's. The spectrum is of independent electrons on a finer mesh, with the empty bands raised by HSE06's shift. Tauc's line is fitted where α is 30,000 to 200,000 per cm, and no gap is given where it ends well below the cells' lowest transitions. The index is at 633 nm, from ε∞ in a finite field, with that spectrum's dispersion.", "check_against_measurements": {"summary": "Against measurements on dense films and bulk glasses of oxides and oxynitrides, this method's mean error, and its root-mean-square error in a change, were: density 1% low and 5% (45 cases); Young's modulus 18% low and 21% (29 cases); index 1% high and 3% (34 cases); dielectric constant κ 3% low and 37% (76 cases); Tauc gap 13% low and 23% (31 cases, and 1 with no value). Over amorphous materials of all sorts, they were 1% high and 2% for 50 bond lengths, and 1% high and 13% for 53 coordination numbers. No formation energy or thermal conductivity was compared.", "properties": {"density": {"bar": "met", "least_change_taken_as_resolved": "12%"}, "Young's modulus": {"bar": "missed, with an error in a change of 21% (23% among films), against a bar of 11% and 64% for predicting no change", "least_change_taken_as_resolved": "26%"}, "refractive index": {"bar": "missed, with an error in a change of 4.1% among films, against a bar of 3.5% and 19% for predicting no change", "least_change_taken_as_resolved": "7%"}, "dielectric constant κ": {"bar": "missed, with an error in a change of 37% (45% among films), against a bar of 15% and 90% for predicting no change", "least_change_taken_as_resolved": "45%"}, "Tauc gap": {"bar": "missed, with an error in a change of 23%, against a bar of 9% and 39% for predicting no change", "least_change_taken_as_resolved": "26%"}, "mean bond length": {"bar": "missed, with an error in a change of 2.7% among films, against a bar of 2% and 22% for predicting no change", "least_change_taken_as_resolved": "4%"}, "mean coordination number": {"bar": "missed, with an error in a change of 13% (15% among films), against a bar of 10% and 69% for predicting no change", "least_change_taken_as_resolved": "17%"}}}, "atoms_in_the_cell": {"N": 32, "O": 26, "Si": 33, "Sr": 8}, "density_g_per_cm3": 3.228, "youngs_modulus_gpa": 129.134, "mean_coordination": 4.512, "mean_bond_length_angstrom": 1.968, "formation_energy_ev_per_atom": -1.974, "static_dielectric_constant": 8.94, "refractive_index": 1.821, "tauc_gap_ev": 4.853, "bulk_modulus_gpa": 86.825, "shear_modulus_gpa": 51.566, "electronic_dielectric_constant": 3.237, "hse06_gap_between_levels_at_gamma_ev": 4.066, "failures": [], "structure_from_the_learned_potential": {"cubic_cell_side_angstrom": 10.87, "positions_angstrom": {"N": [[3.61, 10.748, 7.234], [8.723, 3.799, 1.811], [0.221, 0.927, 6.013], [1.183, 5.963, 4.382], [4.844, 2.103, 5.893], [8.958, 1.267, 8.581], [9.398, 9.766, 6.985], [9.804, 6.189, 0.584], [10.494, 2.735, 10.604], [6.649, 0.148, 2.845], [3.609, 1.645, 10.813], [2.229, 5.933, 7.184], [7.662, 9.318, 4.943], [4.78, 9.916, 9.711], [5.902, 6.922, 0.267], [3.912, 3.314, 8.378], [9.173, 10.082, 1.958], [6.788, 3.267, 7.585], [2.064, 9.513, 5.371], [2.993, 4.08, 5.874], [4.106, 3.491, 3.466], [9.371, 3.21, 6.648], [1.932, 8.609, 8.288], [9.323, 0.287, 4.147], [3.605, 6.616, 9.514], [0.402, 3.221, 4.562], [9.822, 5.668, 3.411], [1.038, 3.252, 7.464], [4.008, 4.576, 0.058], [2.831, 1.216, 4.744], [7.813, 0.933, 6.17], [5.585, 8.309, 2.745]], "O": [[4.296, 10.332, 1.475], [0.961, 10.763, 3.33], [10.587, 1.632, 2.023], [10.096, 8.046, 4.877], [0.631, 4.015, 2.062], [8.181, 1.192, 0.257], [1.78, 6.291, 0.723], [5.596, 1.206, 8.286], [0.194, 10.438, 9.112], [0.462, 7.739, 2.433], [5.915, 3.024, 10.26], [5.991, 5.152, 4.805], [6.131, 5.376, 9.101], [8.277, 3.637, 9.707], [3.862, 8.028, 6.96], [6.848, 9.671, 0.644], [2.249, 10.238, 10.621], [5.038, 5.722, 2.414], [8.166, 7.183, 6.579], [7.566, 6.343, 2.331], [5.289, 10.457, 5.191], [1.781, 4.58, 9.453], [3.716, 6.278, 4.55], [6.26, 9.77, 7.386], [8.753, 9.788, 9.892], [0.497, 8.288, 10.649]], "Si": [[8.285, 10.425, 0.524], [5.814, 9.805, 1.998], [0.316, 4.551, 3.649], [2.457, 4.149, 7.579], [4.095, 0.578, 5.724], [4.723, 5.033, 3.831], [8.03, 10.296, 3.438], [2.629, 5.498, 10.453], [9.483, 0.32, 5.824], [5.011, 5.891, 10.255], [10.309, 0.256, 2.79], [5.008, 10.581, 8.25], [8.88, 8.461, 5.925], [2.466, 5.641, 5.475], [0.295, 7.071, 0.869], [2.929, 7.187, 8.083], [5.199, 2.558, 7.457], [3.606, 2.849, 4.938], [9.027, 2.167, 10.058], [2.726, 9.314, 6.889], [8.183, 2.215, 7.247], [10.789, 7.004, 3.838], [1.27, 9.31, 9.681], [10.221, 3.133, 1.379], [1.43, 0.171, 4.953], [0.098, 2.759, 6.144], [6.065, 6.899, 1.91], [3.844, 10.789, 10.789], [4.241, 3.048, 10.124], [8.928, 5.508, 1.889], [6.775, 10.464, 5.935], [6.777, 3.889, 9.161], [9.507, 10.493, 8.569]], "Sr": [[6.508, 2.576, 1.961], [6.841, 8.26, 9.403], [1.475, 1.684, 9.228], [5.769, 7.571, 5.338], [2.913, 8.332, 3.032], [8.23, 4.897, 5.3], [10.354, 4.804, 8.889], [2.306, 2.114, 2.252]]}}, "structure_relaxed_by_dft": {"cubic_cell_side_angstrom": 10.863, "positions_angstrom": {"N": [[3.594, 10.75, 7.244], [8.721, 3.798, 1.811], [0.228, 0.929, 6.002], [1.183, 5.966, 4.395], [4.824, 2.098, 5.9], [8.952, 1.267, 8.569], [9.392, 9.763, 6.978], [9.779, 6.196, 0.577], [10.497, 2.732, 10.593], [6.649, 0.153, 2.839], [3.602, 1.647, 10.812], [2.263, 5.931, 7.19], [7.66, 9.31, 4.935], [4.773, 9.909, 9.713], [5.913, 6.923, 0.28], [3.907, 3.308, 8.377], [9.165, 10.068, 1.949], [6.785, 3.267, 7.581], [2.072, 9.508, 5.368], [2.972, 4.069, 5.872], [4.095, 3.487, 3.465], [9.362, 3.202, 6.623], [1.924, 8.602, 8.291], [9.33, 0.268, 4.14], [3.608, 6.622, 9.529], [0.403, 3.223, 4.552], [9.835, 5.671, 3.387], [1.028, 3.255, 7.464], [4.001, 4.572, 0.07], [2.823, 1.213, 4.736], [7.81, 0.928, 6.158], [5.571, 8.309, 2.758]], "O": [[4.285, 10.337, 1.484], [0.971, 10.745, 3.318], [10.586, 1.62, 2.016], [10.097, 8.051, 4.87], [0.64, 4.005, 2.057], [8.176, 1.184, 0.255], [1.758, 6.279, 0.716], [5.6, 1.202, 8.277], [0.186, 10.439, 9.106], [0.464, 7.744, 2.426], [5.913, 3.027, 10.254], [5.998, 5.135, 4.805], [6.126, 5.375, 9.105], [8.279, 3.633, 9.699], [3.869, 8.033, 6.971], [6.834, 9.654, 0.645], [2.237, 10.246, 10.613], [5.05, 5.711, 2.415], [8.161, 7.179, 6.565], [7.568, 6.351, 2.356], [5.28, 10.451, 5.184], [1.792, 4.574, 9.43], [3.724, 6.265, 4.549], [6.246, 9.756, 7.379], [8.735, 9.777, 9.875], [0.489, 8.291, 10.646]], "Si": [[8.274, 10.407, 0.518], [5.808, 9.803, 2.004], [0.329, 4.558, 3.641], [2.456, 4.149, 7.591], [4.08, 0.57, 5.725], [4.725, 5.022, 3.828], [8.03, 10.285, 3.429], [2.626, 5.491, 10.45], [9.484, 0.323, 5.814], [5.012, 5.888, 10.273], [10.31, 0.238, 2.778], [5.0, 10.573, 8.25], [8.878, 8.465, 5.916], [2.471, 5.638, 5.479], [0.282, 7.072, 0.866], [2.936, 7.19, 8.099], [5.195, 2.561, 7.455], [3.598, 2.842, 4.939], [9.028, 2.159, 10.05], [2.718, 9.313, 6.893], [8.175, 2.216, 7.235], [10.791, 7.007, 3.833], [1.259, 9.312, 9.677], [10.217, 3.122, 1.374], [1.432, 0.167, 4.946], [0.102, 2.759, 6.135], [6.067, 6.904, 1.923], [3.837, 10.786, 10.786], [4.238, 3.051, 10.125], [8.916, 5.508, 1.88], [6.769, 10.452, 5.927], [6.779, 3.89, 9.153], [9.491, 10.486, 8.557]], "Sr": [[6.489, 2.58, 1.957], [6.82, 8.254, 9.396], [1.485, 1.668, 9.197], [5.762, 7.56, 5.354], [2.918, 8.359, 3.027], [8.247, 4.91, 5.266], [10.35, 4.795, 8.874], [2.307, 2.108, 2.248]]}}, "run_times": ["melt and quench on the learned potential PET-MAD-S 1.6 (with VASP's single points, to correct its pressure), 6 runs (97 to 104 atoms): 4,018 to 5,613 s each on 4 vCPUs (AMD EPYC).", "r²SCAN+rVV10 relaxation in VASP, 6 runs (97 to 104 atoms): 230 to 1,843 s each on 16 vCPUs (AMD EPYC, Intel Xeon).", "r²SCAN response to a field in VASP, 4 runs (99 to 104 atoms): 678 to 1,595 s each on 16 vCPUs (AMD EPYC, Intel Xeon).", "r²SCAN+rVV10 force constants in VASP, 4 runs (99 to 104 atoms): 420 to 611 s each on 16 vCPUs (AMD EPYC, Intel Xeon).", "r²SCAN+rVV10 elastic constants in VASP, 6 runs (97 to 104 atoms): 612 to 1,051 s each on 16 vCPUs (AMD EPYC, Intel Xeon).", "HSE06 levels in VASP, 4 runs (99 to 104 atoms): 110 to 238 s each on 16 vCPUs (AMD EPYC, Intel Xeon).", "r²SCAN optical spectrum in VASP, 4 runs (99 to 104 atoms): 435 to 900 s each on 16 vCPUs (AMD EPYC)."]}